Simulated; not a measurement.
{"formula": "Tl3TiCl7", "space_group": "Cm", "property": "refractive index and optical absorption", "method": {"name": "r²SCAN+rVV10 by independent particles, moved to HSE06's gap, without excitons, local fields, phonons or spin–orbit coupling", "program": "dft", "known_error": "In our tests on 54 crystals with direct gaps over 1.2 eV, it missed the refractive index measured below the gap by 3% on average, while Abbe numbers were about a quarter too high, and absorption near the edge was often only half the measured."}, "notes": ["If p, d or f levels of Tl form a band edge, spin–orbit coupling mixes them, which can brighten a weak or forbidden transition, though not one that parity forbids, and can shrink the spread between polarisations.", "The onsets share the error of HSE06's gap. We have no test on such crystals, and in our tests on other compounds of early transition metals HSE06 was usually wider than the measured gap, mostly an edge of absorption, by 0.4 to 1.0 eV.", "In our tests on five halides of Tl or Pb, HSE06's gap with the coupling was 0.4 to 1.0 eV narrower than the measured one.", "The remaining notes are on the crystal's structure and ground state.", "The gap of a halide in r²SCAN+rVV10 is typically 25 to 35% too narrow, by our tests."], "caution": "The crystal's structure or ground state is in some doubt; see the notes after the results.", "structure": {"cell": {"a": 9.54, "b": 9.788, "c": 7.323, "beta": 112.78}, "sites": [["Tl", "2a", 0, 0, 0], ["Tl", "4b", 0.0285, 0.2554, 0.4421], ["Ti", "2a", 0.518, 0, -0.0669], ["Cl", "2a", 0.3756, 0, 0.1293], ["Cl", "2a", 0.6595, 0, 0.7264], ["Cl", "2a", 0.9864, 0, 0.6165], ["Cl", "4b", 0.1834, 0.3295, 0.1264], ["Cl", "4b", 0.3643, 0.1725, 0.7322]], "relaxed_in": "r²SCAN+rVV10", "starting_structure": "a calculated one from the Alexandria database"}, "values": {"refractive_index_at_long_wavelengths": 2.15, "electronic_permittivity": 4.62, "refractive_index_at_589_nm": 2.38, "refractive_index_at_589_nm_by_polarisation": {"nearly perpendicular to the bc plane": 2.2, "along b": 2.38, "at 5° from c": 2.55}, "birefringence_at_long_wavelengths": 0.153, "birefringence_at_589_nm": 0.351, "abbe_number": null, "onset_of_direct_absorption_at_1_per_μm_eV": 2.53, "onset_above_band_gap_eV": 0.06, "onset_of_direct_absorption_at_10_per_μm_eV": 2.58, "direct_absorption_at_589_nm_per_μm": 0, "efficiency_of_an_ideal_solar_cell_0.5_μm_thick_by_direct_absorption_percent": 11.6}, "ground_state": {"method": "r²SCAN+rVV10", "program": "dft", "energy_above_hull_meV_per_atom": 71, "magnetic_order": "none"}, "notes_on_the_results": {"notes": ["Every transition is moved up by 0.75 eV, which makes the least direct gap 2.53 eV, as in HSE06. The band gap in HSE06 is 2.47 eV, and without phonons nothing is absorbed between the two.", "The transition across r²SCAN+rVV10's least direct gap, at Γ, is weak: its Kane energy 2|p|²/m is 0.48 eV, as a mean over polarisations. No transition at that point up to 3.0 eV higher has a mean Kane energy of 1 eV. But absorption is strong just above that gap, so the transition across the least direct gap doesn't describe the edge.", "Some polarisation reaches 1 per μm at 2.53 eV, and at 2.64 eV all of them do, a spread of 0.11 eV. The first polarisation lies along c and the last perpendicular to the bc plane, 87° apart.", "Up to 10 eV, the mean ε₂, smoothed by 0.1 eV, has peaks of 4.8 at 2.8 eV, 2.8 at 4.5 eV, 4.1 at 5.9 eV and 6.2 at 7.1 eV.", "The mean index rises by 0.7093 from 656 to 486 nm, for an Abbe number of 2.0, which doesn't count, since the crystal absorbs at or near those wavelengths.", "Sunlight (AM1.5G) offers 6.6 mA/cm² above the band gap of 2.47 eV, of which a film 500 nm thick on a mirror, with no reflection at its front, absorbs 5.8 by direct transitions. With only the radiative loss of a perfect absorber with that gap, a film's efficiency would be 11.6%.", "The remaining notes are on the crystal's structure and ground state.", "The crystal's relaxation moved far from the starting structure.", "The crystal's strongest bonds, judged by their lengths, formed layers before its relaxation, and now form a three-dimensional network."]}, "run_times": {"this_property": ["HSE06 single point with band energies (11 atoms, 36 k-points, bands at 6 k-points): 30 s on 16 vCPUs (Intel Xeon).", "r²SCAN+rVV10 single point with independent-particle optics (11 atoms, 48 k-points, 112 bands, k·p interpolation between the k-points): 71 s on 4 vCPUs (Intel Xeon).", "r²SCAN+rVV10 single point with independent-particle optics (11 atoms, 48 k-points, 1 k-point for the optics, 26 empty bands): 57 s on 4 vCPUs (Intel Xeon).", "Together these used 17 vCPU-minutes."]}}